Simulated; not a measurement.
{"formula": "BaGe4O9", "space_group": "P321", "property": "surface energy and band edges", "of": {"face": "(1 0 -1 1)", "terminations": ["half a plane of O, with Ge at 0.26 Å beneath it as cut", "half a plane of O, with Ge2O3 at 0.46 Å beneath it as cut"]}, "method": {"name": "r²SCAN on a slab, with HSE06 for the band edges that are marked so", "program": "dft", "known_error": "In our tests on ten faces, ionisation energies were on average 0.4 eV off in HSE06 and 0.8 in r²SCAN, and up to 1.1 and 1.7 too low (MgO), and seven faces' affinities 0.3 and 0.4 eV off on average, and up to 0.9 and 1.2; the surface energy is untested."}, "notes": ["The cut parts groups that share a corner in the crystal, and leaves the bridging O on only one of them. Such a face may bond again in a way that wasn't found, and lie much lower.", "The band edges given are the crystal's own.", "Broken Ge–O bonds may be left dangling, and a face that rebonds can have a far lower energy and other band edges.", "The surface stress is rough: in our test on one face of a metal, it went from 0.8 to 1.9 N/m with the mesh and the thickness.", "The cut leaves half of one plane on each side, and a face that ends in a whole plane can have very different values.", "The cut breaks 8.5 Ge–O (1.74 to 1.90 Å) and 6.9 Ba–O (2.79 to 3.22 Å) bonds per nm², for the two new faces together.", "The slab's two sides differ, so its energy and stress are their means, and any pair of numbers is in the order of the terminations.", "The slab is bare and stoichiometric. A learned potential (PET-OMat) chose its cut and starting positions, from which r²SCAN relaxed it, with its middle held. A reconstruction may have been missed.", "The remaining notes are on the crystal's structure and ground state.", "The gap in r²SCAN is typically 20 to 30% too narrow, by our tests."], "caution": "Some of these results are doubtful; see the notes after them.", "structure": {"cell": {"a": 11.65, "c": 4.755}, "sites": [["Ba", "3e", 0.332, 0, 0], ["Ge", "1a", 0, 0, 0], ["Ge", "2d", "1/3", "2/3", 0.101], ["Ge", "3f", 0.821, 0, 0.5], ["Ge", "6g", 0.1498, 0.6625, 0.5916], ["O", "3f", 0.5179, 0, 0.5], ["O", "6g", 0.0636, 0.1518, 0.2352], ["O", "6g", 0.1115, 0.7868, 0.6916], ["O", "6g", 0.182, 0.5884, 0.8752], ["O", "6g", 0.2502, 0.5137, 0.3256]], "relaxed_in": "r²SCAN", "starting_structure": "a calculated one from the Materials Project", "slab": {"atoms": 210, "thickness_A": 21.5, "surface_cell": {"a": 11.65, "b": 12.58, "gamma": 117.6}}}, "values": {"mean_surface_energy_J_per_m2": 1.27, "ionisation_energy_eV": [8.0, 7.8], "electron_affinity_eV": [3.96, 3.76], "ionisation_energy_hse06_eV": [8.75, 8.69], "electron_affinity_hse06_eV": [3.55, 3.49], "work_function_eV": [6.52, 6.31], "mean_tensile_surface_stress_averaged_over_directions_N_per_m": 0.4, "outer_atoms_move_out_from_slab_middle_A": [{"O": -0.04}, {"O": 0.1}]}, "ground_state": {"method": "r²SCAN", "program": "dft", "energy_above_hull_meV_per_atom": 0, "magnetic_order": "none"}, "notes_on_the_results": {"notes": ["Relaxing forms new Ge–O bonds of 1.78 Å in place of severed ones.", "It moves O atoms by up to 1.6 Å, so the values are of a face that has rearranged, and may no longer end as it was cut.", "The slab has next to no gap, because its faces have states of their own or charge passes between them. Moments or a larger reconstruction could open a gap and lower the energy.", "HSE06 was run on a mesh that is coarse for a slab with no gap, so its band edges are less sure."]}, "run_times": {"this_property": ["The learned potential PET-OMat, first guess at the structure, which DFT may not use (42 atoms): 12 s on 4 vCPUs (AMD EPYC).", "The learned potential PET-OMat, screening and relaxations of candidate slabs, 6 runs: from 2.6 min (at most 128 atoms, 1 face) to 8.7 min (at most 128 atoms, 9 faces) on 16 vCPUs, summing to 27 min.", "r²SCAN single point, 21 runs: from 59 s (84 atoms, 6 k-points, cell with vacuum) to 73 min (126 atoms, 25 k-points, cell with vacuum) on 16 vCPUs, summing to 5.2 h.", "r²SCAN single point, 5 runs (42 atoms): from 43 s (25 k-points) to 73 s (30 k-points) on 4 vCPUs (AMD EPYC), summing to 5.0 min.", "r²SCAN single point, 9 runs (cell with vacuum): from 13 min (126 atoms, 36 k-points) to 2.4 h (210 atoms, 25 k-points) on 32 vCPUs (AMD EPYC), summing to 11 h.", "r²SCAN relaxation in a fixed cell, 7 runs (cell with vacuum): from 5.7 min (84 atoms, 8 k-points, 6 steps) to 68 min (126 atoms, 12 k-points, 5 steps) on 16 vCPUs (AMD EPYC), summing to 4.5 h.", "r²SCAN relaxation in a fixed cell, 2 runs (cell with vacuum): 58 min (126 atoms, 4 k-points, 27 steps) and 4.0 h (210 atoms, 12 k-points, 10 steps) on 32 vCPUs (AMD EPYC).", "r²SCAN single point with band energies, 2 runs (126 atoms, 10 k-points, bands at 22 k-points, cell with vacuum): 25 to 37 min each on 16 vCPUs (Intel Xeon).", "r²SCAN single point with band energies, 2 runs (42 atoms, bands at 1 k-point): 49 s (16 k-points) and 69 s (20 k-points) on 4 vCPUs (Intel Xeon).", "r²SCAN single point with band energies (210 atoms, 25 k-points, bands at 14 k-points, cell with vacuum): 2.8 h on 32 vCPUs (AMD EPYC).", "HSE06 single point with band energies (42 atoms, 16 k-points, bands at 1 k-point): 2.8 min on 16 vCPUs (Intel Xeon).", "HSE06 single point, 2 runs (84 atoms, 6 k-points, cell with vacuum): 80 min to 2.0 h each on 16 vCPUs.", "HSE06 single point (126 atoms, 4 k-points, cell with vacuum): 7.5 h on 32 vCPUs (Intel Xeon).", "Together these used 1061 vCPU-hours.", "These runs were for 8 cuts of its faces together."]}}